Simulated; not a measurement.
{"formula": "Ag2Ni3(HPO4)(PO4)2", "space_group": "Ima2", "property": "effective masses", "method": {"name": "r²SCAN+U without spin–orbit coupling or phonons, as the bare bands' conductivity masses, averaged over each edge's carriers at 300 K", "program": "The DFT code and BoltzTraP2 26.3.1", "known_error": "We have no test on magnets, whose masses depend strongly on the functional and the U."}, "notes": ["A carrier's mass is the harmonic mean over directions.", "The distance to the next band is the least at one k-point, among the states within 0.1 eV of the edge.", "The moments are held in their order, which a real crystal may have lost at 300 K. Another order, even of nearly the same energy, can halve or double a heavy mass.", "Values are capped at 50 mₑ. A heavier mass is only rough, and the interpolation's noise can make it far too light.", "These masses can depend strongly on the U, and with the same U two codes differed by a quarter in one of our tests. Real carriers in such a crystal may hop as small polarons, which are left out.", "Coordinates of k are in the reciprocal axes of the conventional cell.", "The remaining notes are on the crystal's structure and ground state.", "In our tests on oxides of divalent Mn or Ni, the gap in r²SCAN with a U was mostly too narrow, by up to 1.8 eV.", "r²SCAN+U can choose the wrong magnetic order, or give one to a crystal that really has none."], "caution": "The crystal's structure or ground state is in some doubt; see the notes after the results.", "values": {"electron_mass_mₑ": 0.54, "electron_masses_by_direction_mₑ": {"along c": 0.52, "along b": 0.52, "along a": 0.6}, "electron_density_of_states_mass_mₑ": 0.53, "effective_density_of_conduction_states_at_300_K_per_cm3": 9.8e+18, "conduction_bottom_at": "Γ", "distance_to_the_next_conduction_band_of_its_spin_eV": 0.38, "hole_mass_mₑ": 2.8, "hole_masses_by_direction_mₑ": {"along b": 1.5, "along c": 2.6, "along a": "over 50"}, "hole_density_of_states_mass_mₑ": 4.1, "effective_density_of_valence_states_at_300_K_per_cm3": 2.1e+20, "valence_top_at": "zone-boundary point k = (1, 0, 0)", "distance_to_the_next_valence_band_of_its_spin_eV": 0.05}, "structure": {"cell": {"a": 13.283, "b": 6.511, "c": 10.575}, "sites": [["Ag", "4a", 0, 0, 0], ["Ag", "4b", 0.25, 0.0903, 0.0019], ["Ni", "4a", 0, 0, 0.4997], ["Ni", "8c", 0.1282, 0.7471, 0.7566], ["H", "4b", 0.25, 0.5406, 0.1878], ["P", "4b", 0.25, 0.5626, 0.9902], ["P", "8c", 0.0741, 0.2472, 0.2482], ["O", "4b", 0.25, 0.6694, 0.1352], ["O", "4b", 0.25, 0.7404, 0.8942], ["O", "8c", 0.0025, 0.7129, 0.8608], ["O", "8c", 0.005, 0.713, 0.1395], ["O", "8c", 0.1361, 0.0584, 0.2136], ["O", "8c", 0.1383, 0.0654, 0.78], ["O", "8c", 0.1548, 0.0617, 0.4907]], "relaxed_in": "r²SCAN+U (U = 2.4 eV on Ni)", "starting_structure": "a calculated one from the Open Quantum Materials Database"}, "ground_state": {"method": "r²SCAN+U", "program": "dft", "energy_above_hull_meV_per_atom": 42, "magnetic_order": "antiferromagnetic", "kind_of_order_is_decided_in_this_method": false}, "notes_on_the_results": {"notes": ["Holes, whose edge lies at the zone-boundary point k = (1, 0, 0): 1.46 mₑ along b, 2.61 along c and 84 along a, with a harmonic mean of 2.78. Their density-of-states mass, with all bands and valleys, is 4.06 mₑ. At the edge's own wavevector, the next band of its spin lies 0.23 eV lower. Among the states within 0.1 eV of the edge, that vertical distance falls to about 0.05 eV.", "The remaining notes are on the crystal's structure and ground state.", "The magnetic order is undecided, since the lowest states are too close to rank with confidence."]}, "run_times": {"this_property": ["r²SCAN+U single point with band energies, 7 runs (42 atoms, 96 k-points, spin-polarised): from 2.2 min (bands at 46 k-points) to 5.0 min (bands at 221 k-points) on 16 vCPUs (AMD EPYC), summing to 27 min.", "BoltzTraP2, band interpolation and Boltzmann transport (42 atoms, 8 bands, 463 irreducible k-points): 5 s on 4 vCPUs (AMD EPYC).", "Together these used 7.1 vCPU-hours."]}}